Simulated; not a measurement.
{"formula": "ScAl2", "space_group": "Fd-3m", "property": "relaxed structure and ground state", "method": {"name": "SCAN", "program": "VASP 6.6.1", "in_general": "The crystal is relaxed with density functional theory in VASP, a plane-wave PAW code, using SCAN, a meta-GGA functional, with spin. DFT starts from a learned potential's guess (PET-MAD or PET-OMat) where that lies near the starting structure, and from the starting structure too where the guess goes far. A few collinear magnetic orders are tried wherever a moment survives, and the relaxation keeps the starting symmetry unless such an order lowers it. All this is at 0 K, for perfectly ordered crystals, without zero-point energy, spin–orbit coupling, a Hubbard U or long-range dispersion forces. VASP gives the energies, forces and stresses, and our own optimiser moves the atoms and the cell, with the stress corrected for the finite cutoff."}, "structure": {"origin_choice": 2, "cell": {"a": 7.551}, "sites": [["Sc", "8a", 0.125, 0.125, 0.125], ["Al", "16d", 0.5, 0.5, 0.5]], "relaxed_in": "SCAN", "starting_structure": "a calculated one from the Materials Project", "before_relaxation": {"space_group": "Fd-3m", "origin_choice": 2, "cell": {"a": 7.555}, "sites": [["Sc", "8a", 0.125, 0.125, 0.125], ["Al", "16d", 0.5, 0.5, 0.5]]}}, "values": {"volume_Å3_per_atom": 17.94, "density_g_per_cm3": 3.05, "formation_energy_eV_per_atom": -0.507, "band_gap_eV": 0.0, "magnetic_order": "none"}, "notes_on_the_results": {"notes": ["Relaxed ScAl₂: space group Fd-3m, 6 atoms in the primitive cell, 17.94 Å³ per atom, 3.05 g/cm³", "Neighbours: Sc has 12 Al at 3.13 Å and 4 Sc at 3.27 Å. Al has 6 Al at 2.67 Å and 6 Sc at 3.13 Å [icosahedron].", "Formation energy: −0.507 eV per atom, from hcp Sc (space group P6_3/mmc, ferromagnetic in SCAN, unlike the real metal) and fcc Al (space group Fm-3m).", "Magnetism: no moments. No lower state came from starting with parallel spins.", "Band gap (SCAN): none, so it is a metal. The density of states at the Fermi level, averaged over about 0.1 eV, is 0.55 per eV per atom."]}, "run_times": {"this_calculation": ["VASP, SCAN single point, 4 runs (6 atoms): from 24 s (6×6×6 k-mesh, light settings) to 99 s (4×4×4 k-mesh, spin-polarised, light settings) on 4 vCPUs (Intel Xeon), summing to 4.3 min.", "The learned potential PET-OMat, finite-difference Hessian to precondition DFT's relaxation (6 atoms): 6 s on 4 vCPUs (Intel Xeon).", "VASP, SCAN relaxation (6 atoms, 6×6×6 k-mesh, 3 steps): 2.1 min on 4 vCPUs (Intel Xeon).", "VASP, SCAN single point with band energies (6 atoms, 432 k-points, bands at 45 k-points): 2.2 min on 4 vCPUs (Intel Xeon).", "Together these used 35 vCPU-minutes."]}}